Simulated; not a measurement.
{"formula": "NdGeSi", "space_group": "Imma", "property": "orbital make-up of the electronic states", "method": {"name": "r²SCAN, with Löwdin's projections of the states", "program": "our DFT code", "known_error": "In our tests on 61 crystals, our DFT code and VASP agreed within 0.05 eV on a centre and 1 point on a share nine times in ten, but another choice of orbitals often changes a share by 10 to 60% of itself, and typically moves a centre by 0.1 eV, or by 0.3 for an early metal's d and 0.7 for a metal's p."}, "notes": ["Our DFT code projects the states on free atoms' orbitals, made orthogonal by Löwdin's method, and our own script averages over energy, so counts and shares are approximate.", "A shell's centre is the mean energy of the middle 80% of its filled states, over all its element's atoms, and its marks are the means around their 10% and 90% points. Its count includes its share of the bonds, so a formally empty shell has one too.", "Energies are from the Fermi level, and states are counted down to −17 eV. A shell may have gaps between its marks, so its centre is a mean and needn't be a level. Weight in a distant band can pull a mark far out, and the centre too.", "Densities of states are of both spins, and are converged to about 5%, except beside narrow peaks and in dips. Those at the Fermi level are averaged over about 0.1 eV, so beside a steep edge they take in its tail.", "The rest of the states lies in shells that aren't named, such as most elements' outer s, or in no orbital, as between the atoms. Most metals' empty p shells aren't projected on, so their neighbours' counts and shares take in part of that weight.", "The d shell of Nd is wide enough to take in part of the neighbours' states, so its weight in the filled states and at the Fermi level can be too high.", "The remaining notes are on the crystal's structure and ground state.", "Nd is calculated as trivalent, with its 4f electrons held in the core, so their moment and levels are left out. Its PAW file is pslibrary's, regenerated with an added f projector that was set by agreement with VASP."], "structure": {"cell": {"a": 4.13, "b": 4.154, "c": 15.282}, "sites": [["Nd", "4e", 0, 0.25, 0.1211], ["Ge", "4e", 0, 0.25, 0.7005], ["Si", "4e", 0, 0.25, 0.5372]], "relaxed_in": "r²SCAN", "starting_structure": "a calculated one from the Materials Project"}, "values": {"filled_shells": {"Nd 5d": {"electrons_per_atom": 2.3, "centre_eV": -2.74, "lower_mark_eV": -8.5, "upper_mark_eV": -0.6}, "Ge 4s": {"electrons_per_atom": 1.4, "centre_eV": -8.83, "lower_mark_eV": -11.4, "upper_mark_eV": -2.0}, "Ge 4p": {"electrons_per_atom": 2.7, "centre_eV": -3.6, "lower_mark_eV": -8.1, "upper_mark_eV": -1.2}, "Si 3p": {"electrons_per_atom": 2.8, "centre_eV": -3.99, "lower_mark_eV": -8.4, "upper_mark_eV": -1.3}}, "states_at_the_fermi_level_per_eV_per_atom": 0.35, "mean_states_per_eV_per_atom_in_ranges_from_the_fermi_level": {"−1.5 to 0 eV": 0.36, "−0.3 to 0 eV": 0.27, "0 to 0.3 eV": 0.4, "0 to 1.5 eV": 0.48}, "shares_at_the_fermi_level_percent": {"Nd 5d": 39, "Ge 4p": 20, "Si 3p": 19, "Ge 4s": 9, "the rest": 13}, "states_at_the_fermi_level_per_eV_per_atom_of_its_element": {"Nd 5d": 0.41, "Ge 4s": 0.091, "Ge 4p": 0.22, "Si 3p": 0.2}}, "ground_state": {"method": "r²SCAN", "program": "our DFT code", "energy_above_hull_meV_per_atom": 56, "magnetic_order_without_4f_moments": "none"}, "repeats": [{"of": "the analysis of the shells", "report": ["Our own script projected VASP's r²SCAN states of our DFT code's structure on free atoms' orbitals, made orthogonal by Löwdin's method, so counts and shares are approximate.", "Filled states per atom, of the shells that this analysis covers, with their centre, and in brackets their mean energies around the 10% and the 90% mark: Nd 5d, 2.3 electrons at −2.81 eV (−8.70 to −0.63); Ge 4s, 1.4 electrons at −8.75 eV (−11.44 to −1.85); Ge 4p, 2.7 electrons at −3.59 eV (−8.14 to −1.22); Si 3p, 2.7 electrons at −3.97 eV (−8.45 to −1.27).", "Energies are from the Fermi level, and states are counted down to −17 eV. A shell may have gaps between its marks, and a little weight in a distant band can pull either one far out. The d shell of Nd is wide enough to take in part of its neighbours' states, so its count can be too high."]}, {"of": "the analysis of the Fermi level", "report": ["Our own script projected VASP's r²SCAN states of our DFT code's structure on free atoms' orbitals, made orthogonal by Löwdin's method, so counts and shares are approximate.", "States at the Fermi level, per eV and per atom of each element: Nd 5d 0.423, Ge 4s 0.095, Ge 4p 0.219 and Si 3p 0.210. So the states there are 39% Nd 5d, 9% Ge 4s, 20% Ge 4p, 19% Si 3p and 13% in other orbitals. The d shell of Nd is wide enough to take in part of its neighbours' states, so its share can be too high.", "All the states, of both spins, per eV and atom: 0.362 at the Fermi level. Below it they average 0.269 over 0.3 eV and 0.363 over 1.5 eV, and above it 0.405 and 0.484.", "Within 1.5 eV of the Fermi level, and averaged over about 0.1 eV, that density is highest (0.56) at +0.75 eV. It is lowest (0.24) at −0.25 eV."]}], "notes_on_the_results": {"notes": ["Within 1.5 eV of the Fermi level the density of states, per eV and atom and averaged over about 0.1 eV, is highest (0.55) at +0.75 eV. Within 1.5 eV of the Fermi level it is lowest (0.24) at −0.25 eV."]}, "run_times": {"this_property": ["Our DFT code, r²SCAN single point with density of states (6 atoms, 9×9×9 k-mesh, 17×17×17 k-mesh for the density of states): 27 s on 16 vCPUs (AMD EPYC)."]}}